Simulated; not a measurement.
{"formula": "SrGe2F11", "space_group": "Ima2", "property": "relaxed structure and formation energy", "method": {"name": "r²SCAN", "program": "dft", "known_error": "On oxides and halides in our tests, it missed measured formation enthalpies by 0.07 eV per atom and volumes by 1% on average. Its competing phases and elements may have used any of our builds. Put on one zero, their energies agreed within 0.13 meV per atom in nine of ten, but about one magnetic run in fifty ended in another state."}, "notes": ["The hull is built from a list of measured and predicted phases of these elements, in the same method. Most of those were relaxed by a learned potential and then loosely by DFT, which in a few left the potential's cell as it was.", "A label such as Ge1 counts that element's sites, in the structure's order.", "The formation energy is relative to fcc Sr (ferromagnetic in r²SCAN, unlike the real metal; the moments lower that metal by about 8 meV per Sr atom), diamond Ge and F₂ molecules.", "Our list of phases has no other structure of this formula, so none was compared.", "Where the moments lie on non-metals, the gap in r²SCAN can be far narrower than a hybrid functional's.", "r²SCAN can choose the wrong magnetic order, or give one to a crystal that really has none."], "caution": "Some of these results are doubtful; see the notes after them.", "structure": {"cell": {"a": 10.688, "b": 9.776, "c": 8.714}, "sites": [["Sr", "4a", 0, 0, 0], ["Ge", "4b", 0.25, 0.2533, 0.2462], ["Ge", "4b", 0.25, 0.7654, 0.2873], ["F", "4b", 0.25, 0.1078, 0.3843], ["F", "4b", 0.25, 0.1014, 0.6071], ["F", "4b", 0.25, 0.6617, 0.9667], ["F", "8c", 0.1325, 0.1561, 0.8459], ["F", "8c", 0.1328, 0.1617, 0.1462], ["F", "8c", 0.1355, 0.6372, 0.3165], ["F", "8c", 0.1362, 0.6408, 0.6836]], "relaxed_in": "r²SCAN", "before_relaxation": {"source": "a calculated one from the Alexandria database", "space_group": "Ima2", "cell": {"a": 10.559, "b": 9.864, "c": 9.007}, "sites": [["Sr", "4a", 0, 0, 0], ["Ge", "4b", 0.25, 0.2187, 0.2921], ["Ge", "4b", 0.25, 0.7393, 0.2456], ["F", "4b", 0.25, 0.0864, 0.4421], ["F", "4b", 0.25, 0.1345, 0.66], ["F", "4b", 0.25, 0.66, 0.9034], ["F", "8c", 0.1289, 0.1871, 0.8907], ["F", "8c", 0.1301, 0.1222, 0.1967], ["F", "8c", 0.1325, 0.6148, 0.2927], ["F", "8c", 0.133, 0.6798, 0.6309]]}}, "values": {"formation_energy_eV_per_atom": -2.744, "energy_above_hull_meV_per_atom": 67, "cohesive_energy_eV_per_atom": 4.12, "band_gap_eV": 1.03, "gap_is_direct": false, "least_direct_gap_eV": 1.08, "density_g_per_cm3": 3.22, "volume_Å3_per_atom": 16.26, "magnetic_order": "antiferromagnetic", "kind_of_order_is_decided_in_this_method": true, "net_moment_μB_per_formula_unit": 0.0, "dimensions_of_bonding": 3, "is_polar": true, "nearest_neighbours_Å": {"Ge–F": 1.72, "Sr–F": 2.48}, "neighbours": {"Sr": "8 F (4 at 2.48, 2 at 2.54 and 2 at 2.56 Å) [SrF₈ cube]", "Ge1": "6 F (4 at 1.77, 1 at 1.86 and 1 at 1.87 Å) [GeF₆ octahedron, angles 86 to 94°]", "Ge2": "5 F (1 at 1.72 and 4 at 1.77 Å) [GeF₅ square pyramid]", "F1, F2 and F3": "1 Ge at 1.72 to 1.87 Å", "F4, F5, F6 and F7": "1 Ge at 1.77 Å and 1 Sr at 2.48 to 2.56 Å"}, "lowest_mixture_of_other_formulas": [{"formula": "SrGeF6", "space_group": "R-3m", "share_of_atoms": 0.571, "formation_energy_eV_per_atom": -3.331, "structure_is_by_analogy": true}, {"formula": "GeF4", "space_group": "Cmce", "share_of_atoms": 0.357, "formation_energy_eV_per_atom": -2.532, "structure_is_from": "our own calculations"}, {"formula": "F2", "space_group": "C2/c", "share_of_atoms": 0.071, "formation_energy_eV_per_atom": -0.048, "structure_is_from": "the Materials Project"}], "energy_above_that_mixture_meV_per_atom": 67}, "notes_on_the_results": {"notes": ["DFT reaches this structure both by itself and after a learned potential has taken the relaxation's first steps. No distortion of lower symmetry was looked for, except any that an order of spins or orbitals brings, so the crystal may be unstable against one.", "The lowest orders that were compared lie within 1 meV per magnetic atom of each other, so in this method the crystal would order only below about 10 K, if at all, unless other pairs of spins couple more strongly.", "The crystal's relaxation moved far from the starting structure.", "Through its 8 F, Sr shares corners with 8 Ge. Through its 6 F, Ge1 shares corners with 4 Sr. Through its 5 F, Ge2 shares corners with 4 Sr.", "The GeF₄ in the mixture lies 4 meV per atom below a measured form, which is in space group I-43m (COD 1530188).", "The band gap is indirect, from the zone-boundary point k = (1, 0, 0) to the zone-boundary point k = (0, 0.5, 0.5). The least direct gap lies at a point near k = (0, 0.01, 0.61). Here k is in the reciprocal axes of the conventional cell."]}, "run_times": {"relaxation_and_ground_state": ["The learned potential PET-MAD, first guess at the structure, which DFT may not use (28 atoms): 18 s on 4 vCPUs (AMD EPYC).", "r²SCAN single point, 3 runs (28 atoms): from 24 s (45 k-points, light settings) to 44 s (3×3×3 k-mesh, spin-polarised) on 4 vCPUs (AMD EPYC), summing to 1.8 min.", "r²SCAN single point, 9 runs (spin-polarised): from 12 s (28 atoms, 45 k-points, light settings) to 46 s (28 atoms, 96 k-points) on 16 vCPUs (AMD EPYC), summing to 3.6 min.", "r²SCAN relaxation, 2 runs (28 atoms, spin-polarised, 9 steps): 39 s (3×3×3 k-mesh) and 54 s (96 k-points) on 16 vCPUs (AMD EPYC).", "r²SCAN single point, 8 runs (spin-polarised, light settings): from 34 s (28 atoms, 45 k-points) to 65 s (56 atoms, 24 k-points) on 16 vCPUs (AMD EPYC), summing to 6.5 min.", "r²SCAN single point with band energies, 3 runs (28 atoms, 96 k-points, spin-polarised): from 86 s to 96 s (both of those: bands at 75 k-points) on 16 vCPUs (AMD EPYC), summing to 4.6 min.", "Together these used 4.5 vCPU-hours."]}}